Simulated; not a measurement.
{"formula": "ZnInCl3", "space_group": "Cc", "property": "refractive index and optical absorption", "method": {"name": "r²SCAN+rVV10 by independent particles, moved to HSE06's gap, without excitons, local fields, phonons or spin–orbit coupling", "program": "dft", "known_error": "In our tests on 54 crystals with direct gaps over 1.2 eV, it missed the refractive index measured below the gap by 3% on average, while Abbe numbers were about a quarter too high, and absorption near the edge was often only half the measured."}, "notes": ["The onsets rest on HSE06's gap, which is too narrow in such halides, and leave out excitons, which lower a real edge and so take back part of that error. In our tests on five, that gap lay from 1.5 eV under the measured edge of absorption to 0.3 above it.", "Coordinates of k are in the reciprocal axes of the conventional cell.", "The remaining notes are on the crystal's structure and ground state.", "The gap of a halide in r²SCAN+rVV10 is typically 25 to 35% too narrow, by our tests."], "caution": "Some of these results are doubtful; see the notes after them.", "values": {"refractive_index_at_long_wavelengths": 1.92, "electronic_permittivity": 3.69, "refractive_index_at_589_nm": 1.98, "refractive_index_at_589_nm_by_polarisation": {"at 3° from c": 1.95, "along b": 1.99, "nearly perpendicular to the bc plane": 2.01}, "birefringence_at_long_wavelengths": 0.053, "birefringence_at_589_nm": 0.057, "abbe_number": 20, "onset_of_direct_absorption_at_1_per_μm_eV": 4.45, "onset_above_band_gap_eV": 0.06, "onset_of_direct_absorption_at_10_per_μm_eV": 4.55, "direct_absorption_at_589_nm_per_μm": 0, "efficiency_of_an_ideal_solar_cell_0.5_μm_thick_by_direct_absorption_percent": 0.0}, "structure": {"cell": {"a": 8.374, "b": 9.831, "c": 6.874, "beta": 102.53}, "sites": [["Zn", "4a", 0, 0.0558, 0], ["In", "4a", 0.0827, 0.3412, 0.5429], ["Cl", "4a", 0.169, 0.0351, 0.7821], ["Cl", "4a", 0.2828, 0.4143, 0.9485], ["Cl", "4a", 0.415, 0.2336, 0.5283]], "relaxed_in": "r²SCAN+rVV10", "starting_structure": "a calculated one from the Alexandria database"}, "ground_state": {"method": "r²SCAN+rVV10", "program": "dft", "energy_above_hull_meV_per_atom": 15, "magnetic_order": "none"}, "notes_on_the_results": {"notes": ["Every transition is moved up by 0.58 eV, which makes the least direct gap 4.39 eV, as in HSE06. That is also its band gap.", "The transition across r²SCAN+rVV10's least direct gap, at the zone-boundary point k = (0, 1, 0), is weak: its Kane energy 2|p|²/m is 0.02 eV, as a mean over polarisations. The first transition at that point whose mean Kane energy is 1 eV or more lies 0.30 eV higher.", "The polarisations' onsets lie close together: their spread, from where one reaches 1 per μm to where all do, is 0.05 eV.", "Up to 11 eV, the mean ε₂, smoothed by 0.1 eV, has peaks of 3.8 at 5.1 eV, 4.9 at 6.2 eV and 3.4 at 7.8 eV.", "Spin–orbit coupling, which is left out, narrows the band gap by 0.09 eV, and may move the onsets by as much.", "The remaining notes are on the crystal's structure and ground state.", "The crystal's relaxation began in space group P1 with 10 atoms in the primitive cell, and ended within 0.03 Å of the higher symmetry of space group Cc.", "The crystal's strongest bonds, judged by their lengths, formed layers before its relaxation, and now form a three-dimensional network."]}, "run_times": {"this_property": ["HSE06 single point with band energies (10 atoms, 3×3×3 k-mesh, bands at 11 k-points): 21 s on 16 vCPUs (Intel Xeon).", "r²SCAN+rVV10 single point with independent-particle optics (10 atoms, 64 k-points, 96 bands, k·p interpolation between the k-points): 1.9 min on 4 vCPUs (Intel Xeon).", "r²SCAN+rVV10 single point with independent-particle optics (10 atoms, 64 k-points, 1 k-point for the optics, 25 empty bands): 94 s on 4 vCPUs (Intel Xeon).", "Together these used 19 vCPU-minutes."]}}